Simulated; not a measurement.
{"material": "amorphous SiO₂/largely crystalline HfO₂ with an oxide layer of 50% La and 50% Y", "family": "dipole layers between amorphous silica and largely crystalline hafnia", "design": {"dopant": "Y", "codopant": "La", "share": 50}, "added_cations_1e14_per_cm2": {"La": 3.63, "Y": 3.63}, "method": "Learned potentials made this structure. NEP89 quenched the two films, and PET-MAD relaxed them, and then, with every mass set to 25 u, melted the middle of the stack at 5000 K, held it at 3200 K for 4.5 ps, cooled it to 1400 K in 9 ps and then to 100 K, and relaxed it. r²SCAN at 500 eV (PAW, Γ point, dipole correction) then relaxed it for up to 12 steps, towards 0.12 eV/Å. Atoms tagged 0 stayed where the potentials put them, and those tagged 2 moved as one body. The undoped stacks' and crystalline oxides' values were calculated beforehand in the DFT code, with the same PAW files. A threshold shift is the vacuum step of a blank, which is the same stack with a layer of HfO₂, less this stack's.", "check_against_measurements": "This method missed its check: for six elements, differences between mean shifts were 0.32 V off, where 0.25 was allowed and predicting no change gives 0.44. That supports a large change's direction, and not its size. The other quantities are unchecked. Measured with Y alone, in other stacks: −0.14 V for 0.1 nm of its oxide, and −0.22 V for 0.7 nm (Zheng et al., IEEE Transactions on Electron Devices, 2022).", "limits": "There is no silicon channel, gate metal or fixed charge, and the layer was put at the interface by hand. The potentials have no explicit long-range electrostatics. PET-MAD's energies favour large dipoles more than r²SCAN's do, so it probably exaggerates differences between layers. The slab's free faces can set its gap. The melt's height is fixed by an assumed volume for each oxide, which the added thickness mostly repeats.", "note": "This is one small glass. Its step scatters from glass to glass by 0.6 to 1.2 V, depending on the layer, so only the mean of many is a prediction. A state's shares are as the DFT code divides it among the atoms, and another division would give other shares.", "zero_of_the_shifts": "The blank only adds HfO₂ to HfO₂, which should shift nothing, yet its vacuum step lies 0.26 ± 0.05 V from that of the stack with no layer, for an unknown cause. So the zero of these shifts is unsure by about that much, and those from the blank were mostly more negative than the measured ones.", "threshold_shift_of_all_cells_V": {"mean": -0.47, "standard_error": 0.073, "cells": 127, "mean_from_the_stack_with_no_layer": -0.209}, "r2SCAN": {"vacuum_step_hafnia_less_silica_eV": -2.516, "slab_gap_eV": 3.299, "highest_filled_state_shares": {"Si": 0.04, "O": 0.95, "Hf": 0.0, "La": 0.0, "Y": 0.01}, "lowest_empty_state_shares": {"Si": 0.0, "O": 0.4, "Hf": 0.59, "La": 0.0, "Y": 0.01}, "threshold_shift_V": 1.098, "largest_force_left_eV_per_angstrom": 0.114, "dopants": {"La": {"effective_coordination_number": 5.02, "oxygen_bond_angstrom": 2.414, "share_of_its_oxygens_on_Si": 0.62, "share_of_its_oxygens_on_Hf": 0.57}, "Y": {"effective_coordination_number": 4.99, "oxygen_bond_angstrom": 2.236, "share_of_its_oxygens_on_Si": 0.3, "share_of_its_oxygens_on_Hf": 0.65}}, "Si_O_Si_bridges": 38, "oxygens_on_one_Si": 20, "O_O_bonds": 0}, "structure_from_the_learned_potentials": {"cell_angstrom": [10.5, 10.5, 30.0], "elements": "Si O O Si Si Si Si O O Si Si O Si O O O O O O Si O O Si O O O O Si O Si O Si O O O O O O Si O O O Si O Si O Si Si O Si O Si Si O O Si O O O O O O O Si O Si O O O O O O O O O Hf Hf Hf O O O Hf O Hf O Hf O Hf Hf Hf O O O Hf O O Hf Hf O O Hf Hf O O O Hf O O Hf O O Hf O O O O O Hf Hf O O Hf O O Hf O O Hf Hf O O O O O O O O O O O Hf O O O O La Y La La O O O O O O O Y Y La O O O O Y", "tags": "00011000001101010111011001100101111101110100111110001101111001001010101012121222221222212211211211212121112211121121212211221222211121121121112211111111111111111111", "positions_angstrom": [[0.76, 0.581, 6.185], [4.452, 4.374, 8.351], [8.65, 3.185, 7.074], [7.302, 9.241, 13.014], [9.308, 4.407, 10.86], [4.683, 7.5, 6.885], [5.706, 1.906, 6.278], [0.191, 9.733, 6.892], [2.17, 0.05, 5.533], [8.631, 1.666, 6.485], [4.419, 3.646, 14.959], [4.599, 7.845, 10.679], [9.533, 9.768, 8.035], [0.903, 8.47, 17.512], [4.379, 6.017, 6.272], [10.053, 6.283, 13.339], [1.183, 1.844, 7.111], [0.545, 9.81, 11.897], [0.023, 1.017, 13.879], [8.45, 6.309, 12.862], [5.341, 3.475, 6.013], [5.734, 9.866, 9.255], [9.062, 0.833, 14.528], [3.704, 10.429, 7.788], [3.813, 7.754, 8.241], [1.066, 9.117, 14.426], [8.439, 5.756, 11.341], [9.352, 4.511, 7.678], [2.787, 3.875, 6.374], [8.524, 5.241, 17.618], [4.206, 8.718, 5.894], [8.453, 10.236, 17.226], [10.275, 9.696, 9.483], [4.337, 3.688, 13.366], [7.124, 5.09, 16.808], [7.398, 5.476, 13.733], [7.197, 1.58, 5.735], [6.934, 7.353, 9.537], [3.241, 4.406, 9.482], [8.541, 3.166, 11.498], [8.646, 0.603, 7.728], [6.203, 9.038, 14.162], [1.56, 3.396, 7.322], [2.054, 3.38, 8.867], [3.297, 7.492, 9.729], [9.753, 5.47, 16.614], [0.576, 6.246, 11.99], [1.034, 10.316, 13.353], [2.053, 6.596, 12.478], [7.62, 7.162, 8.033], [9.89, 1.242, 5.492], [4.726, 0.668, 8.818], [6.002, 8.565, 10.176], [3.747, 3.932, 10.883], [8.622, 8.436, 8.03], [0.636, 8.877, 10.58], [5.239, 1.148, 12.967], [4.056, 1.234, 10.115], [8.117, 0.135, 13.364], [9.582, 4.357, 9.274], [0.354, 4.46, 7.043], [9.256, 10.282, 15.795], [4.675, 0.869, 5.558], [4.265, 4.461, 6.727], [0.045, 7.406, 10.967], [3.661, 10.243, 6.163], [2.721, 5.972, 9.69], [8.454, 5.859, 7.449], [2.148, 8.582, 10.086], [5.608, 1.663, 7.895], [0.34, 3.085, 19.09], [6.298, 7.531, 7.146], [6.746, 9.153, 11.519], [6.47, 1.534, 24.506], [7.454, 4.645, 20.612], [5.032, 1.533, 22.98], [3.59, 1.406, 17.397], [10.287, 5.028, 22.976], [6.144, 10.282, 22.693], [8.915, 5.027, 24.444], [3.618, 6.788, 22.5], [10.282, 1.533, 22.977], [1.537, 1.385, 17.188], [5.029, 8.534, 22.985], [3.616, 10.286, 22.497], [7.617, 10.282, 24.078], [8.876, 3.273, 22.492], [1.073, 8.131, 19.428], [7.62, 6.781, 24.078], [7.62, 3.278, 24.076], [7.652, 1.712, 20.23], [2.246, 4.606, 18.105], [3.658, 8.538, 24.458], [7.056, 2.834, 16.823], [2.479, 0.5, 13.149], [8.87, 6.783, 22.493], [3.689, 0.056, 20.388], [8.594, 10.42, 20.465], [1.218, 8.533, 24.505], [5.895, 6.72, 19.681], [2.367, 6.783, 24.082], [9.086, 3.294, 20.303], [6.153, 3.281, 22.684], [10.151, 1.407, 20.833], [4.059, 4.791, 20.468], [0.848, 1.146, 19.012], [0.903, 3.281, 22.685], [6.476, 5.029, 24.506], [3.031, 8.242, 16.634], [7.354, 0.899, 17.286], [1.865, 6.387, 20.194], [2.369, 3.281, 24.079], [10.38, 4.791, 20.864], [7.46, 8.799, 20.256], [0.896, 6.783, 22.692], [3.548, 10.216, 16.193], [0.894, 10.284, 22.691], [7.732, 6.667, 20.497], [2.365, 10.284, 24.082], [8.91, 8.533, 24.448], [4.623, 8.709, 20.843], [3.916, 6.819, 20.286], [3.66, 1.533, 24.454], [3.625, 3.279, 22.496], [1.862, 4.345, 19.91], [6.145, 6.784, 22.694], [1.223, 5.03, 24.505], [10.281, 8.534, 22.978], [5.036, 5.03, 22.981], [7.781, 8.781, 17.286], [4.951, 1.473, 20.948], [4.942, 7.731, 17.015], [8.866, 10.284, 22.491], [10.105, 8.63, 20.751], [4.588, 0.008, 18.612], [6.47, 8.532, 24.508], [9.49, 0.041, 18.518], [0.323, 4.749, 11.427], [1.218, 1.536, 24.506], [1.768, 9.989, 19.879], [2.772, 6.018, 14.227], [3.157, 7.953, 18.764], [3.664, 5.032, 24.45], [8.91, 1.528, 24.451], [8.461, 3.668, 18.246], [10.209, 7.723, 15.591], [3.5, 2.127, 11.938], [6.828, 2.824, 12.977], [6.091, 6.838, 15.298], [8.267, 7.924, 13.227], [8.662, 6.363, 18.794], [1.821, 6.743, 15.824], [3.447, 2.692, 15.837], [5.374, 2.683, 17.92], [3.83, 7.84, 14.669], [4.346, 5.222, 15.379], [5.719, 3.236, 20.035], [5.921, 8.761, 18.604], [1.02, 3.774, 16.355], [2.774, 1.849, 19.43], [5.931, 3.088, 15.232], [8.385, 2.206, 15.047], [1.727, 4.4, 14.42], [4.237, 10.021, 14.066]]}, "structure_after_r2SCAN": {"cell_angstrom": [10.5, 10.5, 30.0], "elements": "Si O O Si Si Si Si O O Si Si O Si O O O O O O Si O O Si O O O O Si O Si O Si O O O O O O Si O O O Si O Si O Si Si O Si O Si Si O O Si O O O O O O O Si O Si O O O O O O O O O Hf Hf Hf O O O Hf O Hf O Hf O Hf Hf Hf O O O Hf O O Hf Hf O O Hf Hf O O O Hf O O Hf O O Hf O O O O O Hf Hf O O Hf O O Hf O O Hf Hf O O O O O O O O O O O Hf O O O O La Y La La O O O O O O O Y Y La O O O O Y", "tags": "00011000001101010111011001100101111101110100111110001101111001001010101012121222221222212211211211212121112211121121212211221222211121121121112211111111111111111111", "positions_angstrom": [[0.76, 0.581, 6.185], [4.452, 4.374, 8.351], [8.65, 3.185, 7.074], [7.419, 9.062, 13.034], [9.419, 4.266, 10.85], [4.683, 7.5, 6.885], [5.706, 1.906, 6.278], [0.191, 9.733, 6.892], [2.17, 0.05, 5.533], [8.631, 1.666, 6.485], [4.69, 3.396, 14.994], [4.614, 7.819, 10.69], [9.533, 9.768, 8.035], [1.098, 8.041, 17.377], [4.379, 6.017, 6.272], [10.189, 6.123, 13.262], [1.183, 1.844, 7.111], [0.535, 9.617, 11.942], [0.231, 0.77, 13.949], [8.574, 6.097, 12.846], [5.341, 3.475, 6.013], [5.734, 9.868, 9.307], [9.259, 0.532, 14.533], [3.704, 10.429, 7.788], [3.813, 7.754, 8.241], [1.376, 8.875, 14.384], [8.508, 5.584, 11.328], [9.352, 4.511, 7.678], [2.787, 3.875, 6.374], [8.747, 4.857, 17.531], [4.206, 8.718, 5.894], [8.606, 9.791, 17.127], [10.28, 9.644, 9.491], [4.567, 3.652, 13.395], [7.345, 4.733, 16.74], [7.633, 5.206, 13.775], [7.197, 1.58, 5.735], [6.946, 7.336, 9.543], [3.24, 4.384, 9.492], [8.736, 2.98, 11.486], [8.646, 0.603, 7.728], [6.366, 8.915, 14.227], [1.56, 3.396, 7.322], [2.054, 3.38, 8.867], [3.315, 7.472, 9.726], [9.996, 5.101, 16.546], [0.715, 6.115, 11.908], [1.21, 10.09, 13.331], [2.174, 6.434, 12.458], [7.62, 7.162, 8.033], [9.89, 1.242, 5.492], [4.726, 0.668, 8.818], [6.018, 8.542, 10.188], [3.685, 3.922, 10.929], [8.622, 8.436, 8.03], [0.648, 8.788, 10.558], [5.319, 1.003, 12.954], [4.074, 1.266, 10.112], [8.304, -0.071, 13.327], [9.582, 4.357, 9.274], [0.354, 4.46, 7.043], [9.419, 9.876, 15.703], [4.675, 0.869, 5.558], [4.265, 4.461, 6.727], [0.137, 7.271, 10.906], [3.661, 10.243, 6.163], [2.731, 5.958, 9.693], [8.454, 5.859, 7.449], [2.18, 8.572, 10.092], [5.608, 1.663, 7.895], [0.519, 2.697, 19.037], [6.298, 7.531, 7.146], [6.775, 9.045, 11.568], [6.541, 1.109, 24.42], [7.599, 4.236, 20.502], [5.103, 1.108, 22.894], [3.774, 1.017, 17.285], [10.359, 4.603, 22.89], [6.216, 9.857, 22.607], [8.986, 4.602, 24.358], [3.69, 6.363, 22.415], [10.353, 1.107, 22.891], [1.73, 1.064, 17.102], [5.101, 8.109, 22.9], [3.688, 9.861, 22.412], [7.689, 9.856, 23.992], [8.948, 2.848, 22.407], [1.227, 7.69, 19.299], [7.691, 6.356, 23.992], [7.692, 2.853, 23.99], [7.817, 1.296, 20.134], [2.538, 4.146, 18.109], [3.73, 8.113, 24.372], [7.272, 2.434, 16.783], [2.619, 0.296, 13.016], [8.941, 6.358, 22.408], [3.795, -0.356, 20.294], [8.766, 10.002, 20.36], [1.289, 8.108, 24.419], [6.056, 6.346, 19.553], [2.439, 6.358, 23.997], [9.237, 2.891, 20.209], [6.224, 2.856, 22.599], [10.305, 0.989, 20.742], [4.304, 4.401, 20.514], [1.012, 0.758, 18.904], [0.975, 2.855, 22.599], [6.547, 4.604, 24.42], [3.214, 7.853, 16.461], [7.502, 0.45, 17.22], [2.016, 5.947, 20.109], [2.44, 2.855, 23.993], [10.492, 4.386, 20.808], [7.615, 8.403, 20.168], [0.968, 6.357, 22.606], [3.736, 9.865, 16.068], [0.966, 9.859, 22.606], [7.875, 6.252, 20.389], [2.436, 9.859, 23.996], [8.982, 8.108, 24.362], [4.722, 8.283, 20.761], [4.076, 6.408, 20.162], [3.732, 1.108, 24.368], [3.697, 2.854, 22.411], [2.038, 3.904, 19.882], [6.216, 6.358, 22.608], [1.295, 4.605, 24.419], [10.353, 8.108, 22.892], [5.108, 4.605, 22.895], [7.95, 8.324, 17.16], [5.074, 1.044, 20.873], [5.091, 7.41, 16.945], [8.938, 9.858, 22.405], [10.256, 8.204, 20.661], [4.701, -0.404, 18.533], [6.542, 8.107, 24.422], [9.66, -0.402, 18.406], [0.444, 4.619, 11.365], [1.289, 1.111, 24.421], [1.89, 9.561, 19.748], [3.111, 5.587, 13.998], [3.284, 7.514, 18.645], [3.735, 4.606, 24.364], [8.982, 1.102, 24.365], [8.683, 3.279, 18.156], [10.471, 7.357, 15.441], [3.579, 2.083, 11.986], [7.04, 2.536, 12.929], [6.325, 6.585, 15.282], [8.317, 7.693, 13.216], [8.886, 5.954, 18.736], [2.076, 6.302, 15.617], [3.692, 2.357, 15.754], [5.565, 2.253, 17.855], [4.077, 7.467, 14.523], [4.554, 4.923, 15.517], [5.879, 2.803, 19.972], [6.089, 8.406, 18.517], [1.33, 3.505, 16.224], [2.904, 1.433, 19.4], [6.173, 2.767, 15.189], [8.612, 1.884, 15.124], [1.982, 4.018, 14.21], [4.349, 9.73, 13.9]]}, "run_times": ["melt and quench of 2 cells with the learned potential PET-MAD, 64 runs (164 atoms): 2,555 to 6,030 s each on 4 vCPUs (AMD EPYC, Intel Xeon).", "r²SCAN relaxation, 128 runs (164 atoms): 91 to 1,056 s each on 16 vCPUs (AMD EPYC, Intel Xeon).", "HSE06 single point, 4 runs (164 atoms): 394 to 1,043 s each on 16 vCPUs (AMD EPYC, Intel Xeon)."]}